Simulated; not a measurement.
{"formula": "CuCd2GaS4", "space_group": "Cm", "property": "Pockels effect", "method": {"name": "r²SCAN perturbation theory for χ⁽²⁾, the Raman tensors, the Born charges and the vibrations at Γ, in a clamped cell at 0 K and at low optical frequency", "program": "The DFT code, with our own scripts for combining those by Veithen, Gonze and Ghosez's formula", "known_error": "The error of these figures isn't known, since our tests against measurement counted no such run."}, "notes": ["Copper's filled 3d levels lie too high in r²SCAN, which often makes the gap far too narrow, so the electrons' response may be several times too large.", "The remaining notes are on the crystal's structure and ground state.", "r²SCAN puts Cu's and Ag's filled d levels too high, so such a compound's gap is typically 0.6 to 1.1 eV too narrow, and can close."], "caution": "Some of these results are doubtful; see the notes after them.", "structure": {"cell": {"a": 14.671, "b": 3.923, "c": 6.804, "beta": 116.66}, "sites": [["Cu", "2a", 0, 0, 0], ["Cd", "2a", 0.2404, 0, 0.8885], ["Cd", "2a", 0.744, 0, 0.4193], ["Ga", "2a", 0.4957, 0, 0.4688], ["S", "2a", 0.045, 0, 0.6993], ["S", "2a", 0.3212, 0, 0.3088], ["S", "2a", 0.5526, 0, 0.2066], ["S", "2a", 0.8247, 0, 0.8229]], "relaxed_in": "r²SCAN", "starting_structure": "a calculated one from the Alexandria database"}, "values": {"largest_r_pm_per_V": null, "largest_n3r_pm_per_V": null, "largest_n3r_over_the_permittivity_along_the_field_pm_per_V": null}, "ground_state": {"method": "r²SCAN", "program": "dft", "energy_above_hull_meV_per_atom": 74, "magnetic_order": "none"}, "notes_on_the_results": {"notes": ["This run failed a check, so its figures are only in these notes, as calculated, and aren't given as values. In r²SCAN the gap is only 0.28 eV, under our limit of 0.3 eV, below which a response of third order may be far off. In r²SCAN the least direct gap is only 0.28 eV, under our limit of 0.7 eV, below which a response of third order depends strongly on the gap, and may not be converged. In r²SCAN the least direct gap is only 0.28 eV, under our limit of 0.3 eV, below which the response to a field may not be converged.", "The electrons' response keeps r²SCAN's own gap, which is about 0.3 eV on its k-mesh, though a mesh can miss the band edges. The cell is clamped, as above its acoustic resonances, so the part that a piezoelectric strain adds is left out.", "r in pm/V, with its electrons' and its ions' parts in brackets, and x along a, y along b and z normal to both: r₅₃ = −5.90 (−5.08, −0.82), r₄₂ = +5.22 (+5.28, −0.06), r₁₁ = −4.79 (−5.85, +1.07), r₃₁ = −4.69 (−4.93, +0.24), r₂₁ = +4.26 (+4.40, −0.14), r₁₃ = −4.07 (−3.07, −0.99), and the other independent entries are smaller.", "The largest coefficient for any polarisation of the light and direction of the field is 9.53 pm/V, for light polarised at θ = 58° from z and φ = 0° from x, and a field at θ = 39° from z and φ = 0° from x. The clamped permittivity along that field is 10.4.", "Of that coefficient, taken as positive, the electrons give +9.27 pm/V and the ions +0.26. The ions' largest parts come from the vibrations at 282 cm⁻¹ (−0.73 pm/V, with its kinetic energy 82% on S and 14% on Ga), 248 cm⁻¹ (−0.73 pm/V, with 81% on S and 12% on Cd) and 271 cm⁻¹ (+0.67 pm/V, with 75% on S, 12% on Ga and 12% on Cd).", "The electrons' refractive index n at low frequency is 2.668 for light polarised at θ = 84° from z and φ = 0° from x; 2.717 at θ = 6° from z and φ = 180° from x; 2.759 along b (x lies along a, and z is normal to a and b). A field E changes the refractive index n by −n³rE/2.", "The product n³r reaches 183 pm/V, for about the same light and field as r.", "The ratio of n³r to the clamped permittivity along the field reaches 17.6 pm/V, for about the same light and field as r."]}, "run_times": {"this_property": ["r²SCAN DFPT Raman tensors and χ⁽²⁾ with their ground state (8 atoms, 48 k-points, 384-point k-mesh for the density and further k-points of its own for the field's response): 14 min on 16 vCPUs (AMD EPYC).", "r²SCAN DFPT Γ-point phonons, permittivity and Born charges with their ground state (8 atoms, 240 k-points, further k-points of its own for the field's response): 1.9 min on 16 vCPUs (AMD EPYC).", "Together these used 4.3 vCPU-hours."]}}